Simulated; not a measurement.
{"formula": "CrAu14Ge", "space_group": "Amm2", "property": "Bader charges", "method": {"name": "r²SCAN, with Bader's analysis of the density", "program": "our DFT code", "known_error": "In our tests on over 100 crystals, our DFT code's and VASP's mean charges of an element differed by 0.01 e in the median, and by about 0.3 e at most, in perchlorates, where our DFT code's match a calculation with all the electrons."}, "notes": ["Sites are numbered by element in the order of the structure's list, and are given only where an element's atoms differ by 0.05 e or more.", "A Bader charge is not an oxidation state: in a salt it's usually smaller, and in an alloy it also counts how the atoms share the space.", "Our own script averages the atoms' charges, and gives any maximum of the density on a bond between two like atoms of a non-metal or metalloid to those atoms.", "Electrons between the atoms, as in an electride, count as an atom's unless the density has a maximum there.", "The values leave out spin–orbit coupling.", "The remaining notes are on the crystal's structure and ground state.", "r²SCAN puts the magnetic metals Cr, Fe and Co too low in energy beside many of their compounds, so one that has been made can seem unstable, most of all where that element is among its competing phases.", "r²SCAN can give a metal moments that are too large, or that the real one lacks, and can choose the wrong order."], "caution": "The crystal's structure or ground state is in some doubt; see the notes after the results.", "values": {"mean_charges_e": {"Cr": 0.99, "Au": -0.09, "Ge": 0.31}, "charges_of_unlike_sites_e": {"Au1": -0.02, "Au2": -0.03, "Au3": -0.08, "Au4": -0.02, "Au5": -0.25, "Au6": -0.01, "Au7": -0.14}, "mean_basin_volumes_Å3": {"Cr": 11.6, "Au": 18.0, "Ge": 15.8}}, "structure": {"cell": {"a": 9.597, "b": 5.755, "c": 10.109}, "sites": [["Cr", "2a", 0, 0, 0], ["Au", "2b", 0.5, 0, 0.1589], ["Au", "2b", 0.5, 0, 0.6601], ["Au", "4c", 0.2465, 0, 0.8299], ["Au", "4c", 0.252, 0, 0.3272], ["Au", "4d", 0, 0.2481, 0.2521], ["Au", "4e", 0.5, 0.2495, 0.9106], ["Au", "8f", 0.2445, 0.2494, 0.077], ["Ge", "2a", 0, 0, 0.5032]], "relaxed_in": "r²SCAN", "starting_structure": "a calculated one from the Alexandria database"}, "ground_state": {"method": "r²SCAN", "program": "our DFT code", "energy_above_hull_meV_per_atom": 50, "magnetic_order": "antiferromagnetic"}, "notes_on_the_results": {"notes": ["The remaining notes are on the crystal's structure and ground state.", "In its magnetic order, a distortion strains the crystal by up to 0.3% and shifts atoms by up to 0.06 Å, which is averaged out in the structure that is given."]}, "run_times": {"this_property": ["Our DFT code, r²SCAN single point with Bader charges (32 atoms, 270 k-points, spin-polarised): 26 min on 16 vCPUs (Intel Xeon)."]}}